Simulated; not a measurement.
{"formula": "Pd6Au5As", "space_group": "Immm", "property": "plasma frequency and Fermi velocity", "method": {"name": "r²SCAN", "program": "The DFT code and BoltzTraP2 26.3.1", "known_error": "In our tests on 28 metals, its plasma frequencies missed the measured ones by 13% in the median and were mostly too high, most of all in the magnets Fe and FeSn, at 1.7 and 2.6 times the measured."}, "notes": ["BoltzTraP2 interpolated the bands from 1272 irreducible k-points. The sums over the Fermi surface are at 300 K, without spin–orbit coupling. The plasma frequency is Drude's, unscreened. All electrons are taken to have one mean free path λ, which isn't calculated. Correlations that make electrons heavier are left out."], "values": {"plasma_frequency_eV": 4.39, "rms_fermi_velocity_1e5_m_per_s": 6.46, "resistivity_times_mean_free_path_1e-16_ohm_m2": 17.2, "lowest_plasma_frequency_eV": 4.02, "highest_plasma_frequency_eV": 4.72, "resistivity_times_mean_free_path_along_best_axis_1e-16_ohm_m2": 15.1, "resistivity_times_mean_free_path_along_worst_axis_1e-16_ohm_m2": 19.9}, "structure": {"cell": {"a": 4.359, "b": 7.034, "c": 12.641}, "sites": [["Pd", "4g", 0, 0.2943, 0], ["Pd", "8l", 0, 0.2212, 0.3477], ["Au", "2b", 0, 0.5, 0.5], ["Au", "4i", 0, 0, 0.1538], ["Au", "4j", 0.5, 0, 0.3021], ["As", "2c", 0.5, 0.5, 0]], "relaxed_in": "r²SCAN", "starting_structure": "a calculated one from the Alexandria database"}, "ground_state": {"method": "r²SCAN", "program": "dft", "energy_above_hull_meV_per_atom": 3, "magnetic_order": "none"}, "notes_on_the_results": {"notes": ["The plasma frequency is 4.72 eV along b, 4.41 along a and 4.02 along c, with a root mean square of 4.39. On their own k-mesh, these sums have 0.29 states per eV and atom at the Fermi level.", "The resistivity times λ is 15.1 × 10⁻¹⁶ Ω m² along b, 17.1 along a and 19.9 along c, with a harmonic mean of 17.2."]}, "run_times": {"this_property": ["r²SCAN single point with band energies, 8 runs (12 atoms, 240 k-points): from 7 s (bands at 77 k-points) to 35 s (bands at 320 k-points) on 16 vCPUs (AMD EPYC), summing to 3.2 min.", "BoltzTraP2, band interpolation and Boltzmann transport, 4 runs (12 atoms, 5 bands): from 8 s (77 irreducible k-points) to 19 s (1,272 irreducible k-points) on 4 vCPUs (AMD EPYC), summing to 43 s.", "Together these used 54 vCPU-minutes."]}}